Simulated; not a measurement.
{"material": "amorphous SiO₂/largely crystalline HfO₂ with an oxide layer of 50% Dy and 50% Ge", "family": "dipole layers between amorphous silica and largely crystalline hafnia", "design": {"dopant": "Ge", "codopant": "Dy", "share": 50}, "added_cations_1e14_per_cm2": {"Dy": 3.63, "Ge": 3.63}, "method": "Learned potentials made this structure. NEP89 quenched the two films, and PET-MAD relaxed them, and then, with every mass set to 25 u, melted the middle of the stack at 5000 K, held it at 3200 K for 4.5 ps, cooled it to 1400 K in 9 ps and then to 100 K, and relaxed it. r²SCAN in our DFT code at 500 eV (PAW, Γ point, dipole correction) then relaxed it for up to 12 steps, towards 0.12 eV/Å. Atoms tagged 0 stayed where the potentials put them, and those tagged 2 moved as one body. The undoped stacks' and crystalline oxides' values were calculated beforehand in our DFT code, with the same PAW files. A threshold shift is the vacuum step of a blank, which is the same stack with a layer of HfO₂, less this stack's. The learned potential is poor for open 4f shells, so it melted Y in place of Dy, and only the DFT relaxation tells the two apart. There Dy is trivalent, with its 4f electrons held in the core, so their levels are left out of the gap.", "check_against_measurements": "This method missed its check: for six elements, differences between mean shifts were 0.32 V off, where 0.25 was allowed and predicting no change gives 0.44. That supports a large change's direction, and not its size. The other quantities are unchecked. Measured with Dy alone, in other stacks: about −0.25 V from a 1 nm cap, of which an unknown share reached the interface (Van Elshocht et al., Journal of Vacuum Science and Technology B 27, 209, 2009). No measured shift was compared for Ge.", "limits": "There is no silicon channel, gate metal or fixed charge, and the layer was put at the interface by hand. The potentials have no explicit long-range electrostatics. PET-MAD's energies favour large dipoles more than r²SCAN's do, so it probably exaggerates differences between layers. The slab's free faces can set its gap. The melt's height is fixed by an assumed volume for each oxide, which the added thickness mostly repeats.", "note": "This is one small glass. Its step scatters from glass to glass by 0.6 to 1.2 V, depending on the layer, so only the mean of many is a prediction. A state's shares are as our DFT code divides it among the atoms, and another division would give other shares.", "caution": "Some of these results are doubtful; see the notes after them.", "zero_of_the_shifts": "The blank only adds HfO₂ to HfO₂, which should shift nothing, yet its vacuum step lies 0.26 ± 0.05 V from that of the stack with no layer, for an unknown cause. So the zero of these shifts is unsure by about that much, and those from the blank were mostly more negative than the measured ones. This layer's mean shift is negative from the blank and positive from the stack with no layer, so the calculation doesn't show which way it moves a threshold.", "threshold_shift_of_all_cells_V": {"mean": -0.188, "standard_error": 0.068, "cells": 127, "mean_from_the_stack_with_no_layer": 0.074}, "r2SCAN": {"vacuum_step_hafnia_less_silica_eV": -1.28, "slab_gap_eV": 4.175, "highest_filled_state_shares": {"Si": 0.0, "O": 0.95, "Hf": 0.04, "Dy": 0.0, "Ge": 0.0}, "lowest_empty_state_shares": {"Si": 0.03, "O": 0.52, "Hf": 0.39, "Dy": 0.02, "Ge": 0.04}, "threshold_shift_V": -0.414, "largest_force_left_eV_per_angstrom": 0.084, "dopants": {"Dy": {"effective_coordination_number": 5.36, "oxygen_bond_angstrom": 2.268, "share_of_its_oxygens_on_Si": 0.24, "share_of_its_oxygens_on_Hf": 0.86}, "Ge": {"effective_coordination_number": 3.97, "oxygen_bond_angstrom": 1.746, "share_of_its_oxygens_on_Si": 0.5, "share_of_its_oxygens_on_Hf": 0.44}}, "Si_O_Si_bridges": 40, "oxygens_on_one_Si": 16, "O_O_bonds": 0}, "structure_from_the_learned_potentials": {"cell_angstrom": [10.5, 10.5, 29.0], "elements": "Si O O O O O Si O O O O O Si Si O Si O O O Si O O O Si O Si Si Si O O Si Si O Si Si Si O O O Si Si O Si O O Si O O O O O Si O Si O O O O Si O Si O Si O O O O O O O O O O O O O O O Hf Hf O O O O O Hf Hf Hf Hf O O O O O O O Hf O Hf Hf O Hf O Hf Hf O O O O O Hf O O O O O O Hf O O O Hf O O Hf Hf O Hf O O Hf O Hf Hf O Hf O O O O O O Hf Hf Dy O O Ge O O O O O O Dy Dy Ge Ge O O O O O O Ge Dy", "tags": "1101111100111111100001001000011101100010000010000010101010100010111001111112221212212121112122112122222122211121121221121211111222122122111222111111111111111111111111", "positions_angstrom": [[10.221, 1.12, 11.589], [10.087, 4.895, 10.747], [5.498, 1.942, 7.714], [2.927, 10.375, 13.359], [0.622, 1.934, 12.618], [4.88, 9.16, 11.851], [2.473, 6.764, 9.335], [8.758, 5.527, 14.637], [8.62, 5.064, 6.615], [3.021, 6.167, 7.921], [4.545, 4.287, 10.977], [7.786, 3.804, 10.946], [4.355, 9.664, 13.326], [7.438, 2.423, 11.669], [0.544, 7.209, 11.608], [4.867, 4.61, 14.877], [3.551, 7.781, 9.972], [2.45, 4.68, 5.712], [6.457, 4.384, 7.944], [3.416, 8.642, 6.176], [3.221, 0.674, 7.354], [8.142, 5.83, 9.256], [1.993, 8.897, 6.972], [6.089, 3.212, 6.892], [6.919, 7.29, 14.239], [8.752, 9.887, 7.237], [2.376, 6.126, 6.406], [6.188, 8.374, 7.727], [5.011, 3.895, 5.889], [3.764, 1.863, 9.861], [0.847, 5.633, 11.395], [4.576, 2.666, 11.016], [9.232, 0.253, 5.937], [8.501, 5.229, 10.729], [8.268, 6.694, 13.592], [0.744, 7.982, 7.498], [3.233, 3.182, 7.707], [9.786, 8.64, 7.409], [1.1, 7.586, 9.019], [7.53, 5.58, 7.731], [8.826, 3.444, 6.516], [0.48, 1.343, 7.555], [0.002, 1.269, 5.995], [3.533, 9.895, 5.145], [2.075, 5.55, 10.34], [3.462, 3.5, 6.108], [7.404, 2.807, 6.044], [4.726, 8.61, 7.109], [8.807, 0.345, 8.556], [3.287, 2.171, 5.201], [5.577, 6.665, 11.217], [3.953, 1.818, 8.256], [10.489, 10.001, 11.769], [2.821, 0.724, 5.748], [3.432, 6.345, 12.606], [9.991, 2.781, 5.588], [6.046, 1.96, 10.944], [9.069, 2.975, 8.058], [5.017, 8.074, 10.609], [6.768, 6.92, 7.309], [9.789, 1.638, 8.615], [0.836, 6.633, 6.568], [4.713, 5.555, 12.035], [7.237, 9.408, 7.063], [4.034, 2.349, 12.559], [10.488, 1.668, 10.067], [8.594, 1.322, 11.69], [3.229, 7.18, 5.495], [1.272, 0.677, 5.234], [8.178, 6.134, 12.054], [5.609, 5.568, 15.946], [5.997, 8.53, 9.37], [3.995, 1.89, 20.17], [6.083, 8.761, 19.87], [9.02, 1.784, 20.264], [10.03, 5.364, 23.805], [1.973, 5.37, 23.845], [7.541, 3.622, 22.037], [5.776, 7.841, 15.693], [0.825, 0.114, 23.425], [7.722, 1.904, 16.167], [10.067, 3.614, 21.848], [1.974, 8.863, 23.845], [4.841, 2.871, 17.931], [4.775, 5.376, 23.786], [1.753, 10.166, 15.034], [3.405, 8.869, 22.31], [10.103, 0.144, 19.604], [9.303, 3.57, 19.366], [2.364, 4.169, 17.82], [4.776, 1.875, 23.788], [6.636, 9.478, 16.436], [10.067, 7.116, 21.849], [4.816, 7.121, 21.828], [10.412, 2.301, 18.151], [3.572, 8.907, 20.156], [8.658, 5.372, 22.333], [3.097, 7.058, 18.376], [8.658, 1.872, 22.332], [0.825, 7.116, 23.427], [7.543, 7.124, 22.037], [6.066, 0.124, 23.42], [4.775, 8.873, 23.784], [2.34, 9.112, 18.439], [0.827, 3.615, 23.427], [2.287, 0.116, 22.027], [4.815, 3.619, 21.832], [5.416, 0.31, 14.006], [3.93, 0.036, 17.997], [3.507, 5.293, 20.173], [6.068, 3.623, 23.42], [10.381, 3.185, 15.357], [8.788, 9.001, 20.169], [7.215, 5.374, 23.849], [7.332, 3.447, 18.981], [2.29, 3.619, 22.03], [10.03, 8.872, 23.804], [7.432, 9.087, 18.346], [5.891, 5.47, 19.512], [1.977, 1.865, 23.844], [1.511, 0.417, 19.036], [6.068, 7.123, 23.417], [6.536, 0.522, 18.751], [3.247, 4.805, 14.843], [2.089, 6.375, 14.107], [4.83, 7.156, 19.612], [0.636, 8.568, 19.292], [3.406, 1.868, 22.313], [7.218, 1.875, 23.855], [7.539, 0.125, 22.038], [5.405, 3.51, 19.687], [7.215, 8.875, 23.85], [3.406, 5.371, 22.312], [4.92, 0.037, 19.765], [2.287, 7.119, 22.025], [8.657, 8.874, 22.331], [0.654, 5.658, 19.352], [6.989, 2.598, 13.226], [8.486, 7.318, 18.137], [4.814, 0.122, 21.831], [10.035, 1.866, 23.801], [10.066, 0.112, 21.846], [9.783, 7.127, 19.693], [9.538, 1.464, 16.482], [1.689, 2.935, 14.11], [9.163, 4.661, 17.353], [0.827, 5.852, 15.568], [9.934, 4.837, 15.784], [8.748, 5.397, 20.201], [2.373, 1.508, 15.738], [9.096, 10.374, 17.88], [1.335, 8.322, 13.896], [9.175, 8.046, 13.523], [10.404, 0.256, 15.167], [2.608, 2.072, 17.962], [7.159, 5.5, 17.744], [2.306, 5.507, 18.856], [5.417, 2.022, 13.639], [4.328, 8.486, 14.487], [1.157, 5.016, 12.898], [5.431, 4.912, 13.362], [2.113, 8.982, 16.508], [5.861, 7.436, 17.74], [5.082, 2.954, 15.109], [0.084, 8.521, 12.648], [5.86, 1.2, 16.767]]}, "structure_after_r2SCAN": {"cell_angstrom": [10.5, 10.5, 29.0], "elements": "Si O O O O O Si O O O O O Si Si O Si O O O Si O O O Si O Si Si Si O O Si Si O Si Si Si O O O Si Si O Si O O Si O O O O O Si O Si O O O O Si O Si O Si O O O O O O O O O O O O O O O Hf Hf O O O O O Hf Hf Hf Hf O O O O O O O Hf O Hf Hf O Hf O Hf Hf O O O O O Hf O O O O O O Hf O O O Hf O O Hf Hf O Hf O O Hf O Hf Hf O Hf O O O O O O Hf Hf Dy O O Ge O O O O O O Dy Dy Ge Ge O O O O O O Ge Dy", "tags": "1101111100111111100001001000011101100010000010000010101010100010111001111112221212212121112122112122222122211121121221121211111222122122111222111111111111111111111111", "positions_angstrom": [[10.25, 1.002, 11.523], [10.136, 4.688, 10.652], [5.498, 1.942, 7.714], [2.964, 10.277, 13.15], [0.696, 1.739, 12.569], [4.995, 9.073, 11.797], [2.478, 6.758, 9.326], [8.717, 5.452, 14.563], [8.62, 5.064, 6.615], [3.021, 6.167, 7.921], [4.581, 4.191, 10.851], [7.82, 3.644, 10.788], [4.38, 9.567, 13.223], [7.47, 2.296, 11.569], [0.402, 7.061, 11.412], [4.913, 4.494, 14.723], [3.569, 7.754, 9.97], [2.45, 4.68, 5.712], [6.457, 4.384, 7.944], [3.416, 8.642, 6.176], [3.221, 0.674, 7.354], [8.195, 5.786, 9.224], [1.993, 8.897, 6.972], [6.089, 3.212, 6.892], [6.875, 7.172, 13.992], [8.752, 9.887, 7.237], [2.376, 6.126, 6.406], [6.188, 8.374, 7.727], [5.011, 3.895, 5.889], [3.748, 1.782, 9.844], [0.85, 5.515, 11.291], [4.606, 2.578, 10.954], [9.232, 0.253, 5.937], [8.559, 5.068, 10.634], [8.265, 6.572, 13.456], [0.744, 7.982, 7.498], [3.233, 3.182, 7.707], [9.786, 8.64, 7.409], [1.118, 7.595, 9.012], [7.53, 5.58, 7.731], [8.826, 3.444, 6.516], [0.48, 1.343, 7.555], [0.002, 1.269, 5.995], [3.533, 9.895, 5.145], [2.097, 5.492, 10.263], [3.462, 3.5, 6.108], [7.404, 2.807, 6.044], [4.726, 8.61, 7.109], [8.807, 0.345, 8.556], [3.287, 2.171, 5.201], [5.622, 6.565, 11.092], [3.953, 1.818, 8.256], [10.483, 9.874, 11.584], [2.821, 0.724, 5.748], [3.48, 6.25, 12.484], [9.991, 2.781, 5.588], [6.059, 1.834, 10.872], [9.069, 2.975, 8.058], [5.06, 8.001, 10.562], [6.768, 6.92, 7.309], [9.789, 1.638, 8.615], [0.836, 6.633, 6.568], [4.754, 5.457, 11.906], [7.237, 9.408, 7.063], [4.06, 2.281, 12.486], [10.506, 1.659, 10.05], [8.625, 1.198, 11.652], [3.229, 7.18, 5.495], [1.272, 0.677, 5.234], [8.218, 5.938, 11.96], [5.691, 5.427, 15.771], [6.028, 8.52, 9.353], [3.921, 1.679, 19.835], [6.034, 8.578, 19.604], [8.948, 1.554, 19.935], [9.966, 5.15, 23.461], [1.909, 5.156, 23.5], [7.477, 3.408, 21.692], [5.776, 7.679, 15.491], [0.761, -0.1, 23.081], [7.708, 1.742, 15.897], [10.003, 3.4, 21.504], [1.91, 8.649, 23.501], [4.783, 2.685, 17.647], [4.711, 5.162, 23.442], [1.698, 10.054, 14.748], [3.341, 8.654, 21.966], [10.087, -0.049, 19.275], [9.259, 3.345, 19.072], [2.274, 3.979, 17.442], [4.712, 1.661, 23.444], [6.632, 9.307, 16.186], [10.003, 6.902, 21.504], [4.752, 6.906, 21.484], [10.4, 2.069, 17.881], [3.513, 8.691, 19.816], [8.594, 5.158, 21.988], [3.086, 6.865, 18.002], [8.594, 1.658, 21.988], [0.761, 6.902, 23.083], [7.479, 6.91, 21.693], [6.002, -0.09, 23.076], [4.711, 8.659, 23.44], [2.298, 8.921, 18.102], [0.763, 3.401, 23.083], [2.223, -0.098, 21.683], [4.751, 3.405, 21.488], [5.412, 0.217, 13.941], [3.916, -0.179, 17.656], [3.467, 5.074, 19.809], [6.004, 3.409, 23.076], [10.377, 3.057, 15.102], [8.745, 8.802, 19.841], [7.151, 5.159, 23.505], [7.292, 3.246, 18.658], [2.226, 3.405, 21.686], [9.966, 8.658, 23.46], [7.414, 8.901, 18.098], [5.873, 5.277, 19.247], [1.913, 1.651, 23.5], [1.505, 0.214, 18.734], [6.004, 6.909, 23.073], [6.502, 0.344, 18.489], [3.311, 4.755, 14.724], [2.161, 6.32, 14.012], [4.798, 6.959, 19.299], [0.585, 8.401, 18.948], [3.342, 1.654, 21.969], [7.154, 1.661, 23.51], [7.475, -0.089, 21.694], [5.374, 3.319, 19.382], [7.151, 8.661, 23.506], [3.342, 5.157, 21.968], [4.862, -0.171, 19.442], [2.223, 6.905, 21.681], [8.593, 8.66, 21.987], [0.676, 5.521, 19.051], [7.016, 2.51, 13.115], [8.478, 7.143, 17.815], [4.75, -0.092, 21.487], [9.971, 1.651, 23.457], [10.002, -0.102, 21.501], [9.778, 6.927, 19.363], [9.517, 1.284, 16.186], [1.76, 2.877, 13.968], [9.209, 4.465, 17.15], [0.834, 5.733, 15.384], [9.956, 4.696, 15.588], [8.704, 5.199, 19.846], [2.313, 1.362, 15.512], [9.061, 10.194, 17.569], [1.35, 8.21, 13.62], [9.16, 7.93, 13.378], [10.332, 0.066, 14.862], [2.58, 1.883, 17.699], [7.2, 5.328, 17.524], [2.29, 5.317, 18.476], [5.454, 1.918, 13.528], [4.29, 8.365, 14.356], [1.216, 4.954, 12.793], [5.475, 4.783, 13.211], [2.02, 8.806, 16.177], [5.866, 7.271, 17.513], [5.084, 2.85, 14.972], [0.04, 8.387, 12.453], [5.846, 1.012, 16.514]]}, "notes_on_the_results": {"known_limit": "Where our DFT code holds a lanthanide's 4f shell in the core, it uses pslibrary's PAW files with an added f projector. That projector was set by agreement with VASP, so a repeat in VASP isn't wholly independent. "}, "run_times": ["melt and quench of 2 cells with the learned potential PET-MAD, 64 runs (166 atoms): 1,964 to 5,375 s each on 4 vCPUs (AMD EPYC, Intel Xeon).", "r²SCAN relaxation in our DFT code, 128 runs (166 atoms): 105 to 1,311 s each on 16 vCPUs (AMD EPYC, Intel Xeon).", "HSE06 single point in our DFT code, 4 runs (166 atoms): 472 to 553 s each on 16 vCPUs (AMD EPYC)."]}